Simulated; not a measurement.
{"formula": "Ti4CoNi", "space_group": "P4/mcc", "property": "plasma frequency and Fermi velocity", "method": {"name": "r²SCAN", "program": "The DFT code and BoltzTraP2 26.3.1", "known_error": "In our tests on 28 metals, its plasma frequencies missed the measured ones by 13% in the median and were mostly too high, most of all in the magnets Fe and FeSn, at 1.7 and 2.6 times the measured."}, "notes": ["BoltzTraP2 interpolated the bands from 1014 irreducible k-points. The sums over the Fermi surface are at 300 K, without spin–orbit coupling. The plasma frequency is Drude's, unscreened. All electrons are taken to have one mean free path λ, which isn't calculated. Correlations that make electrons heavier are left out.", "These are the figures of the magnetic order that is given, and can change much with that order.", "The remaining notes are on the crystal's structure and ground state.", "r²SCAN puts the magnetic metals Cr, Fe and Co too low in energy beside many of their compounds, so one that has been made can seem unstable, most of all where that element is among its competing phases."], "caution": "The crystal's structure or ground state is in some doubt; see the notes after the results.", "values": {"plasma_frequency_eV": 1.54, "rms_fermi_velocity_1e5_m_per_s": 1.1, "resistivity_times_mean_free_path_1e-16_ohm_m2": 26.2, "lowest_plasma_frequency_eV": 1.53, "highest_plasma_frequency_eV": 1.56, "resistivity_times_mean_free_path_along_best_axis_1e-16_ohm_m2": 25.9, "resistivity_times_mean_free_path_along_worst_axis_1e-16_ohm_m2": 27.0}, "structure": {"cell": {"a": 5.912, "c": 5.05}, "sites": [["Ti", "8m", 0.1621, 0.328, 0], ["Co", "2a", 0, 0, 0.25], ["Ni", "2c", 0.5, 0.5, 0.25]], "relaxed_in": "r²SCAN", "starting_structure": "a calculated one from the Alexandria database"}, "ground_state": {"method": "r²SCAN", "program": "dft", "energy_above_hull_meV_per_atom": 66, "magnetic_order": "antiferromagnetic", "kind_of_order_is_decided_in_this_method": false}, "notes_on_the_results": {"notes": ["The plasma frequency is 1.53 eV in the ab plane and 1.56 along c, with a root mean square of 1.54. On their own k-mesh, these sums have 1.09 states per eV and atom at the Fermi level.", "The resistivity times λ is 25.9 × 10⁻¹⁶ Ω m² in the ab plane and 27.0 along c, with a harmonic mean of 26.2.", "The remaining notes are on the crystal's structure and ground state.", "Another structure of this formula, one from OQMD in space group P4/mmm, lies 57 meV per atom below the crystal.", "The magnetic order is undecided, since the lowest states are too close to rank with confidence. DFT often gives a metal weak moments that the real one lacks, so this one's may not be real."]}, "run_times": {"this_property": ["r²SCAN single point with band energies, 17 runs (24 atoms, 250 k-points, spin-polarised): from 49 s (bands at 165 k-points) to 4.0 min (bands at 254 k-points) on 16 vCPUs, summing to 37 min.", "BoltzTraP2, band interpolation and Boltzmann transport, 5 runs (24 atoms, 52 bands): from 9 s (33 irreducible k-points) to 23 s (1,014 irreducible k-points) on 4 vCPUs (AMD EPYC), summing to 62 s.", "Together these used 10 vCPU-hours."]}}